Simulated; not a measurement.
{"formula": "Ba2NiWO6", "space_group": "Fm-3m", "property": "dielectric response", "method": {"name": "PBEsol+U (U = 6.2 eV on Ni and 6.2 eV on W) perturbation theory, at 0 K, in its magnetic order and averaged over that order's domains", "program": "dft", "known_error": "In our tests of PBEsol on magnetic insulators, nearly all with a U, the electronic permittivity was typically 17% above the measured one (17 crystals, whose mean errors ran from 5 to 40%), and the static one typically 15% off, mostly too high, and at worst by about 43% (19, many measured at room temperature)."}, "notes": ["The indices and the reflectance, at normal incidence, hold well below the gap and above the vibrations, and the polarisability is by Clausius and Mossotti's relation.", "Tensors have x along a and y in the plane of a and b, and a Born tensor is that of the atom at its site's listed position, with a row for each direction of the field.", "The listed frequencies are harmonic, at Γ and transverse, with each degenerate set given once. Stability away from Γ wasn't calculated.", "The values leave out spin–orbit coupling.", "The remaining notes are on the crystal's structure and ground state.", "In our tests on oxides of divalent Mn or Ni, the gap in r²SCAN with a U was mostly too narrow, by up to 1.8 eV.", "r²SCAN+U can choose the wrong magnetic order, or give one to a crystal that really has none."], "caution": "Some of these results are doubtful; see the notes after them.", "structure": {"cell": {"a": 8.087}, "sites": [["Ba", "8c", 0.25, 0.25, 0.25], ["Ni", "4a", 0, 0, 0], ["W", "4b", 0.5, 0.5, 0.5], ["O", "24e", 0.2615, 0, 0]], "relaxed_in": "r²SCAN+U (U = 2.4 eV on Ni and 3 eV on W)", "starting_structure": "a measured one from the Crystallography Open Database"}, "values": {"static_permittivity": 20.9, "electronic_permittivity": 5.04, "ionic_permittivity": 15.9, "refractive_index": 2.25, "principal_refractive_indices": [2.245, 2.245, 2.245], "birefringence": 0.0, "reflectance_below_the_gap": 0.147, "electronic_polarisability_Å3_per_formula_unit": 17.8, "static_permittivity_tensor": [[20.9, 0, 0], [0, 20.9, 0], [0, 0, 20.9]], "electronic_permittivity_tensor": [[5.04, 0, 0], [0, 5.04, 0], [0, 0, 5.04]], "born_charges_e": [{"site": "Ba", "mean": 2.88}, {"site": "Ni", "mean": 2.75}, {"site": "W", "mean": 7.09}, {"site": "O", "mean": -2.6, "tensor": [[-4.12, 0, 0], [0, -1.84, 0], [0, 0, -1.84]]}], "infrared_active_frequencies_cm-1": [130, 224, 307, 579], "permittivity_that_each_adds": [5.21, 3.08, 6.13, 1.49], "other_optical_frequencies_cm-1": [118, 122, 266, 416, 582, 816], "highest_polar_longitudinal_frequency_cm-1": 706}, "measured": ["The measured highest Raman-active phonon that isn't an LO mode is 816 cm⁻¹, by Raman scattering (Liegeois-Duyckaerts and Tarte, Spectrochimica Acta Part A, 1974).", "A measured frequency includes anharmonicity, which a harmonic one leaves out, and a mode that the measurement doesn't see can lie higher.", "Measured: highest zone-centre phonon 816 cm⁻¹ (powder, Raman).", "Measured on Ba(Ni0.5W0.5)O3 (alloy, Fm-3m): static permittivity 18.1 (ceramic, at 8.22 GHz).", "Measured on Ba(Ni0.5W0.5)O3 (alloy, Fm-3m): static permittivity 18 (ceramic, microwave frequency).", "Measured on BaNi0.5W0.5O3 (alloy, Fm-3m): static permittivity 17.1 (ceramic, at 13.3 GHz)."], "ground_state": {"method": "r²SCAN+U", "program": "dft", "energy_above_hull_meV_per_atom": 0, "magnetic_order": "antiferromagnetic"}, "notes_on_the_results": {"notes": ["Perturbation theory here doesn't take r²SCAN+U with spin, so the crystal was relaxed again in PBEsol+U, with a U of 6.2 eV on Ni and 6.2 eV on W. These results are for that crystal, and the structure that is given is the one from which it began. The new cell is 1.5% smaller, and its gap on the k-mesh is 3.34 eV.", "Of the 15.9 that the ions add to the mean permittivity, 6.13 comes from the vibration at 307 cm⁻¹ (kinetic energy 65% O and 34% W), 5.21 from that at 130 cm⁻¹ (55% Ba, 24% W and 14% O) and 3.08 from that at 224 cm⁻¹ (82% Ni). The polar vibrations' mean frequency, weighted by what each adds and taken over inverse squares, is 190 cm⁻¹.", "The lowest optical vibration's kinetic energy is 100% Ba, and the highest one's 100% O.", "The structure's symmetry forbids piezoelectricity."]}, "run_times": {"this_property": ["PBEsol+U single point, 2 runs (20 atoms, spin-polarised): 9 s (32 k-points) and 36 s (196 k-points) on 4 vCPUs (AMD EPYC).", "PBEsol+U relaxation (20 atoms, 32 k-points, spin-polarised, 5 steps): 39 s on 4 vCPUs (AMD EPYC).", "PBEsol+U single point with band energies, 3 runs (20 atoms, 196 k-points, spin-polarised): from 20 s (bands at 19 k-points) to 42 s (bands at 47 k-points) on 16 vCPUs (AMD EPYC), summing to 88 s.", "PBEsol+U DFPT Γ-point phonons, permittivity and Born charges with their ground state (20 atoms, 32 k-points, 144-point k-mesh for the field's response in a reduced basis, spin-polarised): 6.1 min on 16 vCPUs (AMD EPYC).", "Together these used 2.1 vCPU-hours."]}}